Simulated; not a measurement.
{"formula": "Cs3CoCl5", "space_group": "I4/mcm", "property": "magnetic ordering temperature, exchange couplings and magnons", "method": {"name": "r²SCAN+U+rVV10 (U = 2.3 eV on Co) fit to collinear orders' energies, with a classical Monte Carlo", "program": "The DFT code and UppASD 6.0.2", "known_error": "On oxides and fluorides with a U it was mostly too low, and came within a quarter of the measured ordering temperature for 7 of 9 in our first test but only 1 of 11 in a second, where it gave 0.1 to 2 times the measured one, and it was far too high for a ferromagnetic iodide."}, "notes": ["These values belong to the calculated collinear order, which may well not be the real one, and another order would have others.", "The couplings are from the energies of collinear orders, with the relaxed crystal held. 10 runs were made, in cells of up to 36 atoms. The k-meshes have 8 to 16 points.", "The remaining notes are on the crystal's structure and ground state.", "In our tests on five chlorides and bromides, the gap in r²SCAN with a U was up to 1.5 eV too narrow.", "r²SCAN+U+rVV10 can choose the wrong magnetic order, or give one to a crystal that really has none."], "caution": "Some of these results are doubtful; see the notes after them.", "structure": {"cell": {"a": 9.081, "c": 14.465}, "sites": [["Cs", "4a", 0, 0, 0.25], ["Cs", "8h", 0.1609, 0.6609, 0], ["Co", "4b", 0, 0.5, 0.25], ["Cl", "4c", 0, 0, 0], ["Cl", "16l", 0.1429, 0.6429, 0.3423]], "relaxed_in": "r²SCAN+U+rVV10 (U = 2.3 eV on Co)", "starting_structure": "a measured one from the Crystallography Open Database"}, "values": {"curie_temperature_K": null}, "measured": ["The measured magnetic order is antiferromagnetic (quoted by Wielinga et al., Physica, 1967).", "A real order can be non-collinear, or repeat over a longer distance than any of the few arrangements that are calculated."], "ground_state": {"method": "r²SCAN+U+rVV10", "program": "dft", "energy_above_hull_meV_per_atom": 0, "magnetic_order": "ferromagnetic", "kind_of_order_is_decided_in_this_method": false}, "notes_on_the_results": {"notes": ["The fit is too poor for any of the figures below to be given as a value. Such a misfit comes from couplings of more than two spins, from orbitals that are filled differently in different orders, or from longer couplings than could be fitted.", "They are fitted to E = −Σ J e·e over pairs of unit vectors, so a positive J favours parallel spins. There are 3 couplings, out to 9.1 Å, which take in those of longer bonds. Of the couplings, 2 are too small to tell from none, and taken as none. The fit misses the energies by 0.02 meV per spin, where those energies span 0.06 meV per spin. The spins are Co 3.0 μB, by the orders' net moments.", "No coupling reaches 0.01 meV, so its spins are as good as free, and there are no values.", "The remaining notes are on the crystal's structure and ground state.", "The magnetic order is undecided, since the lowest states are too close to rank with confidence.", "The gap depends on the order: in r²SCAN+U+rVV10 and on the same k-points, another state, with opposed spins and no net moment, has a gap that is 0.09 eV wider."]}, "run_times": {"this_property": ["r²SCAN+U+rVV10 single point, 2 runs (18 atoms, 16 k-points, spin-polarised): 30 to 35 s each on 4 vCPUs (AMD EPYC).", "r²SCAN+U+rVV10 single point, 8 runs (36 atoms, spin-polarised): from 13 s (8 k-points) to 28 s (15 k-points) on 16 vCPUs (AMD EPYC), summing to 2.4 min.", "Together these used 42 vCPU-minutes."]}}